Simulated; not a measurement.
{"formula": "Hf3Ni4Bi4", "space_group": "I-42m", "property": "point defect", "of": {"defect": "Hf vacancy", "site": ["Hf", "4d", 0, 0.5, 0.25]}, "method": {"name": "HSE06 supercell at one k-point, with the atoms held where r²SCAN left them after a search in PBEsol, and corrected for its size", "program": "VASP 6.6.1, with our DFT code for the band gap and the permittivities, our DFT code for the step to the valence-band top, and pydefect 0.10.1 for the correction", "known_error": "This sort of defect wasn't checked systematically, but donors' levels deeper than 0.1 eV were 0.3 eV from measured ones on average, and anion vacancies' 0.5 eV. Any check of this hybrid's levels against measurement, here or in the notes, used r²SCAN's step from the supercell's highest filled level to the valence-band top. None was repeated with the hybrid's own step, which is used here. That step is calculated in our DFT code, and is taken to be the same in VASP."}, "notes": ["Each charge's spin was chosen at a k-point that splits degenerate levels, and in PBEsol unless another came close there, so a higher one may be the true one.", "The remaining notes are on the crystal's structure and ground state.", "Without spin–orbit coupling, the gap in r²SCAN of a compound of Pb, Bi or Po can be far wider than the real one, as it is in PbTe and Bi₂Te₃."], "caution": "Some of these results are doubtful; see the notes after them.", "values": {"host_band_gap_eV": 0.56, "stable_charges": null, "transition_levels": [{"charges": "0/-1", "above_valence_band_eV": null, "below_conduction_band_eV": null}, {"charges": "-1/-3", "above_valence_band_eV": null, "below_conduction_band_eV": null}, {"charges": "-3/-4", "above_valence_band_eV": 0.53, "below_conduction_band_eV": 0.02}]}, "structure": {"cell": {"a": 6.18, "c": 12.161}, "sites": [["Hf", "2a", 0, 0, 0], ["Hf", "4d", 0, 0.5, 0.25], ["Ni", "8i", 0.2339, 0.2339, 0.1305], ["Bi", "4c", 0, 0.5, 0], ["Bi", "4e", 0, 0, 0.2686]], "relaxed_in": "r²SCAN", "starting_structure": "a calculated one from the Open Quantum Materials Database"}, "ground_state": {"method": "r²SCAN", "program": "our DFT code", "energy_above_hull_meV_per_atom": 0, "magnetic_order": "none"}, "notes_on_the_results": {"notes": ["Charges from +2 to −4 were calculated, in a supercell of 55 atoms whose images lie 11.5 Å apart. There, at one mean-value k-point, away from Γ, VASP relaxed 20 defect structures with PBEsol, and then, with r²SCAN, the best at each charge that the defect held. A relaxation stops, often at its first step in the second functional, once it is predicted to gain under 4 meV more in the first or 8 meV in the second, and that gain is counted. One that runs out of steps may have up to 50 meV left. The size correction (after Kumagai and Oba) uses a static permittivity of 24 to 25 by axis. Of two sites it is on the one that is lowest at a charge of 0, by 0.21 eV in PBEsol. Its other charges were started only there, and on another site its levels may differ.", "VASP then ran HSE06 on seven of the defect's structures and on the perfect cell, with the atoms held. Those are the states that were stable in r²SCAN or might become so, and the hybrid hasn't tested any other charge. The valence-band top is the perfect cell's highest level, moved by HSE06's own step from its k-point to the true top, and the gap of 0.6 eV is HSE06's by our DFT code. These values leave out spin–orbit coupling, which hardly changes the ground state's gap. The step from the perfect cell's highest filled level to the valence-band top is 0.47 eV, by two HSE06 runs in our DFT code on r²SCAN's structures: the perfect supercell at its one k-point, and the crystal's own cell on a k-mesh. Having only one k-point shifts that level, usually downwards through the exact exchange, and counting the step from it cancels that error.", "At a charge of −2 it was run only without spin, between two states that have spin. So a lower state there may have been missed, and the level that skips it isn't settled.", "A carrier that is widely spread in r²SCAN isn't shown to be localised in the hybrid. In so small a cell its exchange with itself and the size correction then make its level too deep, so that isn't settled. In our tests such acceptors came out 0.15 to 0.35 eV deeper than measured.", "As the Fermi level rises through the gap, the defect's charge seems to go from 0 to −1, then −3, then −4. (0/−1) isn't settled, and came out 0.29 eV above the valence-band top and 0.26 eV below the conduction-band bottom. (−1/−3) isn't settled, and came out 0.46 eV above the valence-band top and 0.10 eV below the conduction-band bottom. It takes more than one electron at once (negative U), and there the charge −2 lies 0.34 eV higher. (−3/−4) lies 0.53 eV above the valence-band top and 0.02 eV below the conduction-band bottom. No positive state was found to be stable in the gap.", "Counting from the valence-band top, the study from r²SCAN's energies, in the same gap, has (0/−1) not settled; (−1/−3) at 0.33 eV; (−3/−4) at 0.48 eV.", "At a charge of 0, with four unpaired electrons and 91% of the atoms' spin on four Ni, its 4 nearest Ni (at first 2.63 Å away) move about 0.15 Å outwards, and its 6 nearest Bi (at first 3.04 to 3.10 Å away) move about 0.1 Å inwards. At a charge of −1, with three unpaired electrons and 87% of the atoms' spin on three Ni, its 4 nearest Ni (at first 2.63 Å away) move about 0.1 Å outwards, and its 6 nearest Bi (at first 3.04 to 3.10 Å away) move about 0.1 Å inwards. At a charge of −3, with one unpaired electron and 75% of the atoms' spin on one Ni, its 4 nearest Ni (at first 2.63 Å away) move about 0.15 Å outwards, and its 6 nearest Bi (at first 3.04 to 3.10 Å away) move about 0.15 Å inwards. At a charge of −4, its 4 nearest Ni (at first 2.63 Å away) move about 0.2 Å outwards, and its 6 nearest Bi (at first 3.04 to 3.10 Å away) move about 0.15 Å inwards.", "In HSE06 some of the charge is in a band at a charge of +1, so that state is left out.", "At a charge of −3, HSE06 leaves a force of 0.8 eV/Å, net of any in the perfect cell, on an atom, so that state might gain up to some tenths of an eV by relaxing.", "This method has missed carriers that trap themselves on low-spin Co in its oxides, so it may miss one on Ni here, and a level near a band edge may in truth be deeper. That near the conduction-band bottom, and at so high a charge, (−1/−3) and (−3/−4) may not lie in the gap at all, given the error of the correction for the cell's size.", "At least one of VASP's SCFs in the hybrid diverged. Our script discards such an SCF and tries again, with gentler mixing or else by direct minimisation (ALGO = All), which the inputs here may not show. A retry can fail too, or end in an electronic state that isn't the lowest."]}, "run_times": {"this_property": ["Our DFT code, r²SCAN single point (11 atoms, 36 k-points): 15 s on 4 vCPUs (Intel Xeon).", "Our DFT code, HSE06 single point with band energies (11 atoms, 75 k-points, bands at 8 k-points): 2.6 min on 16 vCPUs (AMD EPYC).", "Our DFT code, r²SCAN single point with band energies (11 atoms, 75 k-points, bands at 4 k-points): 20 s on 4 vCPUs (Intel Xeon).", "Our DFT code, r²SCAN DFPT Γ-point phonons, permittivity and Born charges with their ground state (11 atoms, 5×5×5 k-mesh, 7×7×7 k-mesh for the density and further k-points of its own for the field's response): 3.6 min on 16 vCPUs (Intel Xeon).", "pydefect, finite-size charge corrections, 28 runs: 1 to 3 s each on 4 vCPUs (AMD EPYC), summing to 63 s.", "Our DFT code, HSE06 single point of the perfect supercell for the step to the valence-band top (55 atoms, 1 k-point): 82 s on 16 vCPUs (Intel Xeon).", "Our DFT code, HSE06 single point with band edges for the step to the valence-band top (11 atoms, 100 k-points): 2.0 min on 16 vCPUs (Intel Xeon).", "Its runs, timed or not, include those on the perfect crystal, and the semilocal search for the defect's structures."]}}